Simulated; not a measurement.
{"material": "amorphous SiO₂/largely crystalline HfO₂ with an oxide layer of In", "family": "dipole layers between amorphous silica and largely crystalline hafnia", "design": {"dopant": "In", "codopant": null, "share": 50}, "added_cations_1e14_per_cm2": {"In": 7.26}, "method": "Learned potentials made this structure. NEP89 quenched the two films, and PET-MAD relaxed them, and then, with every mass set to 25 u, melted the middle of the stack at 5000 K, held it at 3200 K for 4.5 ps, cooled it to 1400 K in 9 ps and then to 100 K, and relaxed it. r²SCAN at 500 eV (PAW, Γ point, dipole correction) then relaxed it for up to 12 steps, towards 0.12 eV/Å. Atoms tagged 0 stayed where the potentials put them, and those tagged 2 moved as one body. The undoped stacks' and crystalline oxides' values were calculated beforehand in the DFT code, with the same PAW files. A threshold shift is the vacuum step of a blank, which is the same stack with a layer of HfO₂, less this stack's.", "check_against_measurements": "This method missed its check: for six elements, differences between mean shifts were 0.32 V off, where 0.25 was allowed and predicting no change gives 0.44. That supports a large change's direction, and not its size. The other quantities are unchecked. No measured shift was compared for In.", "limits": "There is no silicon channel, gate metal or fixed charge, and the layer was put at the interface by hand. The potentials have no explicit long-range electrostatics. PET-MAD's energies favour large dipoles more than r²SCAN's do, so it probably exaggerates differences between layers. The slab's free faces can set its gap. The melt's height is fixed by an assumed volume for each oxide, which the added thickness mostly repeats.", "note": "This is one small glass. Its step scatters from glass to glass by 0.6 to 1.2 V, depending on the layer, so only the mean of many is a prediction. A state's shares are as the DFT code divides it among the atoms, and another division would give other shares.", "zero_of_the_shifts": "The blank only adds HfO₂ to HfO₂, which should shift nothing, yet its vacuum step lies 0.26 ± 0.05 V from that of the stack with no layer, for an unknown cause. So the zero of these shifts is unsure by about that much, and those from the blank were mostly more negative than the measured ones. This layer's mean shift is negative from the blank and positive from the stack with no layer, so the calculation doesn't show which way it moves a threshold.", "threshold_shift_of_all_cells_V": {"mean": -0.026, "standard_error": 0.066, "cells": 124, "mean_from_the_stack_with_no_layer": 0.25}, "r2SCAN": {"vacuum_step_hafnia_less_silica_eV": -0.509, "slab_gap_eV": 2.396, "highest_filled_state_shares": {"O": 0.94, "Si": 0.0, "Hf": 0.05, "In": 0.01}, "lowest_empty_state_shares": {"O": 0.55, "Si": 0.02, "Hf": 0.03, "In": 0.4}, "threshold_shift_V": -0.887, "largest_force_left_eV_per_angstrom": 0.194, "dopants": {"In": {"effective_coordination_number": 4.49, "oxygen_bond_angstrom": 2.105, "share_of_its_oxygens_on_Si": 0.27, "share_of_its_oxygens_on_Hf": 0.62}}, "Si_O_Si_bridges": 44, "oxygens_on_one_Si": 7, "O_O_bonds": 0}, "structure_from_the_learned_potentials": {"cell_angstrom": [10.5, 10.5, 29.0], "elements": "O O Si O Si O O O O O Si Si O O O O O O O Si O O Si O O O O O Si O O O O Si O Si O Si O O Si O O O Si O O O Si O Si Si Si Si Si O O O O O O O O O Si Si Si Si O Si O Si O O O Hf O O O O O O O Hf Hf O O O O O Hf Hf O O O O O O Hf Hf O O Hf O Hf O O Hf Hf O Hf Hf O O Hf O Hf O O Hf O O O O O O Hf O Hf O O Hf O O O Hf O Hf Hf O O Hf Hf O O In O O O In In O O In In O In In O O In O O O", "tags": "11101100100001111100010011001010101110101001101101000000001100000111111121221212111222211121221111211111122112211222122221212222112211121122211211111111111111111111", "positions_angstrom": [[2.322, 1.562, 10.36], [10.278, 4.271, 9.444], [2.371, 0.333, 9.405], [2.556, 7.418, 8.671], [4.673, 9.821, 10.937], [6.343, 2.373, 13.254], [2.048, 0.667, 7.844], [3.734, 3.728, 5.91], [1.384, 9.609, 9.798], [0.396, 8.59, 7.626], [4.088, 7.032, 8.32], [5.14, 9.681, 6.791], [4.251, 5.845, 7.233], [4.149, 8.741, 11.974], [6.951, 7.852, 12.917], [8.781, 4.072, 11.657], [0.256, 7.359, 9.975], [10.075, 6.807, 12.56], [7.866, 5.01, 7.521], [4.957, 4.532, 6.595], [5.914, 10.472, 7.993], [8.254, 10.47, 9.216], [1.022, 4.642, 8.484], [4.654, 8.32, 7.531], [7.056, 1.731, 10.712], [6.3, 9.179, 10.428], [7.579, 8.41, 7.822], [7.849, 2.363, 8.261], [10.077, 3.451, 10.86], [9.134, 9.117, 5.749], [5.786, 2.572, 18.235], [1.551, 3.405, 7.572], [6.973, 4.32, 9.833], [1.189, 8.236, 8.974], [7.224, 10.425, 12.617], [9.626, 7.312, 11.117], [8.874, 8.787, 11.3], [7.139, 3.821, 8.341], [4.0, 4.217, 11.267], [9.204, 5.132, 5.378], [3.41, 5.496, 10.534], [6.347, 9.361, 5.716], [3.873, 10.435, 6.118], [2.259, 5.037, 9.469], [7.418, 9.006, 11.9], [7.524, 7.031, 5.635], [6.489, 5.436, 12.042], [0.767, 3.546, 11.862], [2.306, 0.413, 6.26], [3.855, 10.067, 9.603], [7.704, 5.474, 5.973], [7.001, 9.549, 8.816], [0.225, 5.644, 5.766], [2.143, 3.384, 6.03], [7.676, 8.526, 6.196], [5.615, 3.677, 7.811], [6.231, 4.824, 5.566], [2.024, 1.841, 5.527], [4.58, 6.418, 9.742], [9.629, 1.957, 10.312], [0.423, 7.21, 5.31], [0.58, 5.734, 7.36], [1.295, 9.807, 5.594], [1.266, 4.502, 5.201], [0.193, 8.676, 6.034], [6.253, 6.402, 13.292], [7.681, 5.066, 11.036], [8.244, 1.541, 9.623], [8.392, 6.428, 10.542], [6.426, 1.299, 12.123], [3.414, 0.115, 15.485], [3.456, 7.478, 12.772], [9.258, 6.914, 21.964], [0.089, 6.18, 15.925], [7.508, 9.666, 23.738], [5.761, 8.377, 23.358], [4.053, 0.321, 20.192], [2.262, 4.394, 21.774], [3.91, 8.279, 19.905], [4.012, 1.984, 23.797], [7.716, 3.061, 19.67], [4.766, 2.316, 15.804], [2.637, 2.716, 13.902], [9.264, 3.135, 23.362], [0.51, 0.55, 22.264], [5.766, 4.385, 21.778], [0.514, 1.984, 23.791], [7.738, 3.606, 16.194], [0.597, 8.193, 19.892], [0.698, 3.011, 19.83], [9.259, 8.378, 23.356], [9.236, 9.576, 19.644], [4.005, 9.668, 23.732], [7.509, 7.226, 23.785], [0.046, 9.085, 15.253], [5.607, 7.997, 18.095], [3.975, 5.603, 20.138], [7.76, 7.348, 16.432], [7.51, 5.795, 22.258], [2.702, 2.086, 15.65], [7.458, 0.197, 20.096], [2.286, 5.634, 18.143], [5.78, 9.464, 19.625], [0.528, 5.562, 20.031], [2.208, 9.383, 19.711], [4.007, 7.228, 23.784], [4.01, 4.423, 23.73], [2.31, 4.221, 19.625], [0.564, 1.613, 18.29], [0.505, 9.669, 23.728], [4.008, 5.797, 22.258], [7.281, 6.809, 18.375], [5.664, 5.479, 18.17], [7.514, 1.982, 23.799], [4.011, 0.55, 22.27], [0.512, 4.424, 23.726], [3.985, 6.812, 18.535], [5.764, 9.636, 21.779], [2.261, 6.916, 21.96], [5.764, 3.132, 23.365], [2.263, 1.664, 21.976], [0.474, 0.307, 20.056], [5.76, 6.91, 21.968], [0.976, 1.198, 16.237], [2.257, 9.64, 21.774], [9.262, 4.389, 21.774], [2.263, 3.136, 23.36], [5.763, 1.661, 21.983], [4.054, 1.605, 18.623], [9.689, 3.04, 17.89], [9.261, 1.664, 21.978], [7.512, 0.547, 22.271], [7.466, 5.54, 20.105], [7.559, 8.273, 19.684], [5.258, 0.052, 17.98], [2.259, 8.38, 23.354], [2.224, 8.127, 17.767], [5.915, 4.065, 19.665], [0.509, 5.799, 22.252], [7.514, 4.422, 23.733], [9.254, 9.639, 21.778], [9.37, 4.181, 19.598], [0.506, 6.834, 18.335], [0.51, 7.228, 23.78], [2.776, 6.531, 11.651], [1.752, 9.646, 16.31], [4.942, 0.698, 11.734], [7.417, 0.346, 16.051], [9.294, 0.424, 18.033], [5.417, 0.267, 15.921], [7.799, 2.002, 17.706], [4.688, 6.701, 13.517], [2.422, 7.955, 13.896], [8.765, 9.269, 16.321], [8.672, 5.443, 15.973], [4.009, 3.092, 19.97], [0.53, 7.29, 14.252], [2.65, 2.835, 11.885], [2.497, 2.806, 17.778], [6.82, 5.554, 14.561], [6.19, 3.535, 14.886], [2.319, 0.26, 18.228], [9.165, 5.7, 18.172], [9.663, 8.382, 17.98]]}, "structure_after_r2SCAN": {"cell_angstrom": [10.5, 10.5, 29.0], "elements": "O O Si O Si O O O O O Si Si O O O O O O O Si O O Si O O O O O Si O O O O Si O Si O Si O O Si O O O Si O O O Si O Si Si Si Si Si O O O O O O O O O Si Si Si Si O Si O Si O O O Hf O O O O O O O Hf Hf O O O O O Hf Hf O O O O O O Hf Hf O O Hf O Hf O O Hf Hf O Hf Hf O O Hf O Hf O O Hf O O O O O O Hf O Hf O O Hf O O O Hf O Hf Hf O O Hf Hf O O In O O O In In O O In In O In In O O In O O O", "tags": "11101100100001111100010011001010101110101001101101000000001100000111111121221212111222211121221111211111122112211222122221212222112211121122211211111111111111111111", "positions_angstrom": [[2.344, 1.538, 10.356], [10.296, 4.263, 9.452], [2.38, 0.315, 9.399], [2.556, 7.418, 8.671], [4.718, 9.821, 10.893], [6.383, 2.082, 13.483], [2.048, 0.667, 7.844], [3.734, 3.728, 5.91], [1.391, 9.597, 9.809], [0.396, 8.59, 7.626], [4.088, 7.032, 8.32], [5.14, 9.681, 6.791], [4.251, 5.845, 7.233], [4.288, 8.705, 11.923], [7.014, 7.739, 12.855], [8.839, 4.019, 11.642], [0.259, 7.317, 9.923], [10.135, 6.726, 12.48], [7.866, 5.01, 7.521], [4.957, 4.532, 6.595], [5.914, 10.472, 7.993], [8.244, 10.478, 9.217], [1.022, 4.642, 8.484], [4.654, 8.32, 7.531], [7.169, 1.748, 10.813], [6.323, 9.151, 10.38], [7.579, 8.41, 7.822], [7.849, 2.363, 8.261], [10.135, 3.404, 10.85], [9.134, 9.117, 5.749], [6.453, 2.732, 17.917], [1.551, 3.405, 7.572], [6.985, 4.286, 9.838], [1.189, 8.236, 8.974], [7.224, 10.301, 12.598], [9.639, 7.256, 11.066], [8.898, 8.732, 11.247], [7.139, 3.821, 8.341], [4.1, 4.204, 11.107], [9.204, 5.132, 5.378], [3.444, 5.504, 10.498], [6.347, 9.361, 5.716], [3.873, 10.435, 6.118], [2.256, 5.061, 9.462], [7.442, 8.905, 11.858], [7.524, 7.031, 5.635], [6.555, 5.304, 12.091], [0.828, 3.471, 11.855], [2.306, 0.413, 6.26], [3.858, 10.041, 9.584], [7.704, 5.474, 5.973], [7.001, 9.549, 8.816], [0.225, 5.644, 5.766], [2.143, 3.384, 6.03], [7.676, 8.526, 6.196], [5.615, 3.677, 7.811], [6.231, 4.824, 5.566], [2.024, 1.841, 5.527], [4.604, 6.45, 9.734], [9.692, 1.931, 10.256], [0.423, 7.21, 5.31], [0.58, 5.734, 7.36], [1.295, 9.807, 5.594], [1.266, 4.502, 5.201], [0.193, 8.676, 6.034], [6.326, 6.306, 13.318], [7.718, 5.001, 11.042], [8.27, 1.545, 9.629], [8.39, 6.375, 10.525], [6.49, 1.224, 12.17], [3.908, 0.187, 14.914], [3.603, 7.467, 12.735], [9.86, 7.136, 21.544], [0.648, 6.141, 15.735], [8.11, 9.889, 23.318], [6.363, 8.6, 22.938], [4.659, 0.52, 19.759], [2.864, 4.617, 21.354], [4.497, 8.444, 19.399], [4.614, 2.206, 23.377], [8.26, 3.248, 19.483], [5.084, 2.307, 15.886], [3.075, 3.082, 13.769], [9.866, 3.358, 22.942], [1.112, 0.773, 21.844], [6.368, 4.608, 21.358], [1.116, 2.207, 23.371], [8.35, 3.476, 15.824], [1.187, 8.389, 19.368], [1.288, 3.15, 19.447], [9.861, 8.601, 22.937], [9.843, 9.592, 19.272], [4.607, 9.891, 23.312], [8.111, 7.449, 23.365], [0.408, 9.116, 14.931], [6.298, 8.149, 17.698], [4.604, 5.793, 19.713], [8.355, 7.282, 15.95], [8.112, 6.018, 21.838], [3.105, 2.129, 15.38], [8.066, 0.45, 19.518], [2.923, 5.765, 17.726], [6.342, 9.637, 19.201], [1.124, 5.726, 19.604], [2.825, 9.566, 19.26], [4.609, 7.451, 23.364], [4.612, 4.646, 23.31], [2.882, 4.375, 19.219], [1.146, 1.661, 17.926], [1.108, 9.892, 23.309], [4.61, 6.02, 21.838], [7.992, 7.017, 18.054], [6.296, 5.62, 17.734], [8.116, 2.204, 23.379], [4.613, 0.773, 21.85], [1.114, 4.647, 23.306], [4.649, 6.923, 18.078], [6.366, 9.859, 21.36], [2.863, 7.139, 21.54], [6.366, 3.355, 22.945], [2.865, 1.887, 21.556], [1.085, 0.462, 19.66], [6.362, 7.133, 21.548], [1.443, 1.159, 15.847], [2.86, 9.863, 21.354], [9.864, 4.612, 21.355], [2.865, 3.358, 22.94], [6.365, 1.884, 21.563], [4.661, 1.797, 18.13], [10.122, 2.92, 17.644], [9.863, 1.887, 21.558], [8.114, 0.77, 21.851], [8.033, 5.767, 19.718], [8.086, 8.467, 19.459], [5.825, 0.191, 17.544], [2.861, 8.603, 22.934], [2.725, 8.25, 17.263], [6.502, 4.269, 19.28], [1.111, 6.022, 21.832], [8.117, 4.645, 23.313], [9.856, 9.862, 21.358], [9.954, 4.222, 19.265], [1.089, 6.89, 17.879], [1.112, 7.451, 23.36], [2.843, 6.514, 11.667], [2.288, 9.623, 15.71], [5.008, 0.703, 11.66], [7.894, 0.363, 15.785], [9.982, 0.271, 17.597], [5.906, 0.324, 15.441], [8.313, 1.818, 17.617], [4.768, 6.654, 13.498], [2.624, 8.042, 13.859], [9.199, 9.288, 16.018], [9.194, 5.321, 15.756], [4.579, 3.283, 19.491], [0.727, 7.276, 14.054], [2.754, 2.866, 11.801], [2.915, 2.931, 17.386], [6.847, 5.529, 14.614], [6.515, 3.53, 14.997], [2.967, 0.404, 17.774], [9.733, 5.632, 17.811], [9.896, 8.184, 17.739]]}, "run_times": ["melt and quench of 2 cells with the learned potential PET-MAD, 64 runs (164 atoms): 2,241 to 4,167 s each on 4 vCPUs (AMD EPYC, Intel Xeon).", "r²SCAN relaxation, 127 runs (164 atoms): 98 to 1,196 s each on 16 vCPUs (AMD EPYC, Intel Xeon).", "HSE06 single point, 4 runs (164 atoms): 420 to 508 s each on 16 vCPUs (AMD EPYC)."]}